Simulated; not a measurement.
{"formula": "Ga2GeO5", "space_group": "Pnnm", "property": "Seebeck coefficient against doping and temperature", "of": {"carriers": "electrons"}, "method": {"name": "Boltzmann equation at a constant relaxation time, on r²SCAN's bands with spin–orbit coupling", "program": "The DFT code and BoltzTraP2 26.3.1", "known_error": "In our only tests with gaps over 1 eV in r²SCAN, on three oxides and TiCoSb, whose gaps reach 2.2 eV, it fell short of all 14 measured coefficients, typically by a third. Our checks add no k-points between the lines that a note describes, so a value can occasionally be off by several times what they show, above all where many bands cross near an edge, as in a supercell."}, "notes": ["Each mass is that of one parabolic band with as many electrons and the same conductivity or Seebeck coefficient.", "The values without an axis are for grains of all orientations side by side.", "While one sign of carrier conducts, the coefficient depends on how the relaxation time changes with energy, and not on its length. The second set of values has scattering in proportion to the density of states, which in doped crystals missed measurements by more, nearly always falling short, and sometimes had the wrong sign.", "The highest power factor is sought among the dopings of 10¹⁷ to 10²¹ per cm³ that give the coefficient the carriers' own sign, and leave the Fermi level within 0.5 eV of the gap.", "Doping only moves the Fermi level in the static crystal's bands, which is crude at 10²¹ per cm³. Phonon drag and polarons are left out, and whether the crystal can be so doped or so heated isn't calculated.", "The remaining notes are on the crystal's structure and ground state.", "The gap in r²SCAN is typically 20 to 30% too narrow, by our tests."], "values": {"net_doping_per_cm3": [1e+18, 1e+19, 1e+20, 1e+21], "seebeck_coefficient_microvolt_per_K": {"300 K": [-345, -162, -45, null], "600 K": [-436, -243, -87, null], "900 K": [-489, -294, -122, null]}, "seebeck_coefficient_with_scattering_by_density_of_states_microvolt_per_K": {"300 K": [-300, -124, -26, null], "600 K": [-388, -198, -55, null], "900 K": [-439, -245, -82, null]}, "seebeck_coefficient_by_axis_microvolt_per_K": {"a": {"300 K": [-345, -162, -45, null], "600 K": [-436, -243, -86, null], "900 K": [-489, -294, -122, null]}, "b": {"300 K": [null, null, null, null], "600 K": [-436, null, null, null], "900 K": [-490, -294, -122, null]}, "c": {"300 K": [null, null, null, null], "600 K": [null, null, -87, null], "900 K": [null, null, -122, null]}}, "conductivity_over_relaxation_time_1e18_per_ohm_m_s": {"300 K": [null, null, 8.0, null], "600 K": [null, null, 7.9, null], "900 K": [0.082, 0.82, 7.8, null]}, "conductivity_over_relaxation_time_by_axis_1e18_per_ohm_m_s": {"a": {"300 K": [0.085, 0.84, 7.8, null], "600 K": [0.082, 0.81, 7.7, null], "900 K": [0.08, 0.79, 7.5, null]}, "b": {"300 K": [0.086, 0.85, 7.9, null], "600 K": [0.083, null, 7.8, null], "900 K": [0.081, 0.8, 7.6, null]}, "c": {"300 K": [null, null, null, null], "600 K": [null, null, 8.4, null], "900 K": [null, null, 8.2, null]}}, "fermi_level_above_the_conduction_band_bottom_eV": {"300 K": [-0.04, 0.04, 0.24, null], "600 K": [-0.13, 0.0, 0.23, null], "900 K": [-0.25, -0.06, 0.21, null]}, "conductivity_mass_in_electron_masses": {"300 K": [null, null, 0.35, null], "600 K": [null, null, 0.36, null], "900 K": [0.34, 0.34, 0.36, null]}, "seebeck_mass_in_electron_masses": {"300 K": [0.31, 0.32, 0.33, null], "600 K": [0.32, 0.32, 0.33, null], "900 K": [0.32, 0.32, 0.33, null]}, "highest_power_factor_over_relaxation_time_1e10_W_per_m_K2_s": {"300 K": null, "600 K": null, "900 K": 12}, "doping_at_that_power_factor_per_cm3": {"300 K": null, "600 K": null, "900 K": 8e+19}, "seebeck_coefficient_at_that_power_factor_microvolt_per_K": {"300 K": null, "600 K": null, "900 K": -134}, "gap_of_these_bands_eV": 3.29}, "structure": {"cell": {"a": 8.12, "b": 8.286, "c": 5.842}, "sites": [["Ga", "4e", 0, 0, 0.2437], ["Ga", "4g", 0.1304, 0.3601, 0], ["Ge", "4g", 0.2464, 0.7511, 0], ["O", "4g", 0.0741, 0.1367, 0], ["O", "4g", 0.1003, 0.5983, 0], ["O", "4g", 0.4309, 0.638, 0], ["O", "8h", 0.229, 0.8732, 0.2439]], "relaxed_in": "r²SCAN", "starting_structure": "a calculated one from the Materials Cloud three-dimensional crystals database, as copied in the data set Massive Atomic Diversity"}, "ground_state": {"method": "r²SCAN", "program": "dft", "energy_above_hull_meV_per_atom": 14, "magnetic_order": "none"}, "notes_on_the_results": {"notes": ["The bands have a gap of 3.29 eV, against a gap of 3.29 eV without spin–orbit coupling.", "Within 0.3 eV of their bottom, the conduction bands have minima at Γ (one valley).", "The sums count the calculated bands' states within 1.2 eV of the band edges, with BoltzTraP2's limit on the Fermi function's argument (fd._FD_XMAX) set to 60. For the second set, our script finds the mean squared velocity at each energy in bins of 0.005 meV, on up to eight randomly shifted k-meshes.", "BoltzTraP2 interpolated the bands from 309 k-points that symmetry leaves distinct, and misses further points near the edges by about 1 meV. The crystal's lattice planes lie up to 8.3 Å apart, so each k-point near a band edge was put on a line of 12 across the zone, at right angles to those planes. As a check, the sums were repeated with lines of half as many, and with a Fourier series that is smoother from one line to the next, each time with other random shifts. That changes the given tables of Seebeck coefficients and conductivities by 5% or less, with a coefficient's size taken as at least 86 μV/K and at most 500. Any that it changes by over 5%, or doesn't give, is null, as is an axis's coefficient wherever its conductivity is. So is any mass or power factor that rests on one, or itself changes by over 10%, or whose best doping isn't settled.", "A Seebeck coefficient is also null where the Fermi level would lie over 0.5 eV beyond the gap, which wasn't calculated."]}, "run_times": {"this_property": ["r²SCAN+SOC single point with band energies, 5 runs (32 atoms, 24 k-points): from 34 s (bands at 29 k-points) to 3.5 min (bands at 112 k-points) on 16 vCPUs, summing to 7.8 min.", "BoltzTraP2, band interpolation and Boltzmann transport, 3 runs (32 atoms, 18 bands): from 18 s (309 irreducible k-points) to 20 s (208 irreducible k-points) on 4 vCPUs (AMD EPYC), summing to 57 s.", "BoltzTraP2, band interpolation and search for valleys (32 atoms, 18 bands, 92 irreducible k-points): 2 s on 4 vCPUs (AMD EPYC).", "Together these used 2.1 vCPU-hours."]}}